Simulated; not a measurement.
{"material": "amorphous SiO₂/largely crystalline HfO₂ with an oxide layer of 75% Ge and 25% Th", "family": "dipole layers between amorphous silica and largely crystalline hafnia", "design": {"dopant": "Ge", "codopant": "Th", "share": 25}, "added_cations_1e14_per_cm2": {"Ge": 5.44, "Th": 1.81}, "method": "Learned potentials made this structure. NEP89 quenched the two films, and PET-MAD relaxed them, and then, with every mass set to 25 u, melted the middle of the stack at 5000 K, held it at 3200 K for 4.5 ps, cooled it to 1400 K in 9 ps and then to 100 K, and relaxed it. r²SCAN at 500 eV (PAW, Γ point, dipole correction) then relaxed it for up to 12 steps, towards 0.12 eV/Å. Atoms tagged 0 stayed where the potentials put them, and those tagged 2 moved as one body. The undoped stacks' and crystalline oxides' values were calculated beforehand in the DFT code, with the same PAW files. A threshold shift is the vacuum step of a blank, which is the same stack with a layer of HfO₂, less this stack's.", "check_against_measurements": "This method missed its check: for six elements, differences between mean shifts were 0.32 V off, where 0.25 was allowed and predicting no change gives 0.44. That supports a large change's direction, and not its size. The other quantities are unchecked. No measured shift was compared for Ge. No measured shift was compared for Th.", "limits": "There is no silicon channel, gate metal or fixed charge, and the layer was put at the interface by hand. The potentials have no explicit long-range electrostatics. PET-MAD's energies favour large dipoles more than r²SCAN's do, so it probably exaggerates differences between layers. The slab's free faces can set its gap. The melt's height is fixed by an assumed volume for each oxide, which the added thickness mostly repeats.", "note": "This is one small glass. Its step scatters from glass to glass by 0.6 to 1.2 V, depending on the layer, so only the mean of many is a prediction. A state's shares are as the DFT code divides it among the atoms, and another division would give other shares.", "zero_of_the_shifts": "The blank only adds HfO₂ to HfO₂, which should shift nothing, yet its vacuum step lies 0.26 ± 0.05 V from that of the stack with no layer, for an unknown cause. So the zero of these shifts is unsure by about that much, and those from the blank were mostly more negative than the measured ones. This layer's mean shift is negative from the blank and positive from the stack with no layer, so the calculation doesn't show which way it moves a threshold.", "threshold_shift_of_all_cells_V": {"mean": -0.106, "standard_error": 0.07, "cells": 124, "mean_from_the_stack_with_no_layer": 0.166}, "r2SCAN": {"vacuum_step_hafnia_less_silica_eV": -1.054, "slab_gap_eV": 3.894, "highest_filled_state_shares": {"O": 0.95, "Si": 0.0, "Hf": 0.05, "Ge": 0.0, "Th": 0.0}, "lowest_empty_state_shares": {"O": 0.6, "Si": 0.03, "Hf": 0.14, "Ge": 0.17, "Th": 0.05}, "threshold_shift_V": -0.873, "largest_force_left_eV_per_angstrom": 0.075, "dopants": {"Ge": {"effective_coordination_number": 4.03, "oxygen_bond_angstrom": 1.76, "share_of_its_oxygens_on_Si": 0.36, "share_of_its_oxygens_on_Hf": 0.55}, "Th": {"effective_coordination_number": 5.05, "oxygen_bond_angstrom": 2.326, "share_of_its_oxygens_on_Si": 0.64, "share_of_its_oxygens_on_Hf": 0.36}}, "Si_O_Si_bridges": 39, "oxygens_on_one_Si": 18, "O_O_bonds": 0}, "structure_from_the_learned_potentials": {"cell_angstrom": [10.5, 10.5, 29.0], "elements": "O O O O Si O O Si Si Si O O Si O O O O Si Si O O O O O Si Si O Si O O O O O Si Si Si O Si Si Si Si O O O O O O Si O O O O O O O O O O Si Si Si O O Si O O Si O O O Si O O O O O Hf O O Hf O O O O Hf O O O O O O O Hf O Hf O Hf O O Hf O O Hf Hf Hf Hf O Hf Hf O O Hf O O Hf O O O O O O Hf Hf O Hf O O O O O Hf Hf Hf O O Hf O Hf O O Hf O O O O Ge Ge Th O Ge O Ge O O O O Th O O O O O O Ge O Ge O O", "tags": "101101000001100010010001011001010111111110001101100101011110111010010001211112222122122111112211122211121112211212122121211121121212222212211222111111111111111111111111", "positions_angstrom": [[2.697, 6.921, 9.859], [8.428, 9.501, 7.277], [1.218, 2.604, 9.51], [1.744, 5.141, 13.724], [6.46, 1.243, 5.8], [7.305, 5.425, 13.483], [7.334, 5.438, 5.518], [0.918, 10.482, 6.315], [5.293, 10.36, 8.045], [8.407, 6.592, 5.976], [3.147, 2.494, 5.884], [10.138, 5.479, 15.672], [6.582, 8.304, 10.958], [2.041, 4.934, 5.854], [6.105, 4.55, 7.767], [6.341, 0.931, 7.393], [5.12, 0.146, 9.647], [0.314, 2.493, 8.127], [7.405, 8.448, 7.972], [1.973, 9.978, 10.042], [0.814, 1.424, 7.037], [8.409, 8.034, 5.145], [5.873, 8.886, 7.584], [4.754, 5.261, 9.936], [0.693, 5.272, 6.721], [3.504, 6.012, 16.777], [6.108, 1.757, 11.88], [3.574, 0.929, 5.929], [9.287, 2.164, 8.52], [5.25, 2.75, 9.569], [3.861, 0.274, 7.404], [3.217, 9.469, 14.915], [2.281, 0.068, 5.417], [0.69, 9.473, 9.146], [3.145, 4.837, 12.914], [1.119, 5.914, 14.988], [2.286, 8.334, 17.77], [1.168, 6.638, 9.469], [8.972, 1.155, 9.764], [8.195, 6.679, 12.928], [2.245, 10.348, 11.611], [7.872, 6.982, 7.468], [10.147, 10.115, 5.366], [5.003, 0.852, 5.131], [4.834, 9.514, 17.671], [0.315, 7.986, 9.647], [0.218, 3.897, 7.386], [5.924, 1.447, 10.253], [1.494, 1.24, 11.963], [9.927, 5.966, 5.95], [1.153, 6.205, 7.949], [5.087, 7.766, 10.605], [7.592, 0.254, 5.14], [2.626, 0.236, 17.192], [3.555, 4.084, 7.894], [7.386, 1.06, 9.729], [3.613, 6.197, 12.151], [1.531, 9.18, 12.53], [9.9, 4.986, 11.444], [6.264, 4.364, 6.136], [4.057, 6.536, 10.63], [9.904, 10.367, 9.496], [0.45, 5.47, 10.332], [4.898, 4.13, 8.808], [8.464, 4.353, 11.11], [6.743, 2.852, 5.686], [3.355, 4.049, 6.269], [9.7, 6.12, 12.588], [0.94, 9.397, 7.519], [4.732, 4.597, 5.58], [8.635, 9.6, 5.668], [7.397, 8.631, 9.582], [4.57, 9.526, 22.054], [3.311, 5.957, 18.377], [6.751, 9.698, 15.628], [8.369, 3.227, 17.889], [10.214, 4.039, 17.58], [7.339, 0.78, 23.814], [2.041, 9.524, 21.848], [0.799, 2.526, 23.436], [7.339, 7.782, 23.825], [8.429, 7.926, 13.93], [7.339, 4.275, 23.82], [4.896, 4.28, 23.862], [4.739, 4.404, 18.751], [4.895, 7.774, 23.865], [4.574, 2.528, 22.049], [9.918, 2.66, 16.022], [8.622, 0.704, 20.148], [9.303, 8.203, 16.515], [3.314, 4.24, 20.227], [4.688, 4.858, 16.637], [6.044, 2.527, 23.443], [9.817, 9.526, 22.057], [8.017, 1.98, 16.223], [8.093, 0.948, 14.226], [7.596, 2.412, 19.634], [4.897, 0.779, 23.865], [7.29, 6.035, 21.865], [6.042, 9.526, 23.446], [7.535, 9.106, 18.384], [3.211, 7.838, 20.259], [2.138, 2.642, 19.641], [0.794, 6.027, 23.439], [8.774, 9.541, 15.051], [2.1, 9.424, 19.51], [5.794, 2.989, 19.56], [3.456, 7.776, 22.334], [6.038, 6.027, 23.446], [8.504, 4.182, 20.246], [2.821, 0.812, 20.092], [8.703, 7.778, 22.347], [3.477, 2.771, 18.015], [7.289, 9.528, 21.861], [7.833, 5.994, 19.722], [4.573, 6.028, 22.046], [10.151, 4.28, 23.867], [0.914, 4.645, 19.133], [2.092, 7.78, 23.812], [0.616, 2.315, 18.338], [9.819, 6.03, 22.053], [1.842, 6.373, 19.791], [0.579, 0.937, 16.758], [6.085, 5.826, 19.016], [3.459, 4.278, 22.331], [4.372, 4.494, 13.898], [1.892, 2.204, 15.771], [2.046, 2.529, 21.848], [6.782, 1.213, 17.727], [2.092, 4.274, 23.805], [9.218, 9.425, 19.356], [3.461, 0.777, 22.331], [8.707, 4.279, 22.346], [10.152, 0.778, 23.865], [9.822, 2.53, 22.053], [0.797, 9.524, 23.438], [4.068, 7.332, 16.072], [8.709, 0.778, 22.343], [2.092, 0.774, 23.802], [0.623, 7.951, 19.793], [6.033, 4.918, 14.964], [2.043, 6.033, 21.852], [10.15, 7.775, 23.869], [7.294, 2.532, 21.859], [2.052, 5.495, 16.252], [1.406, 2.802, 11.256], [1.608, 9.082, 14.252], [5.39, 0.17, 13.602], [9.13, 5.84, 18.051], [3.475, 8.978, 16.684], [7.218, 6.099, 16.094], [6.47, 9.99, 17.365], [0.401, 10.224, 18.58], [4.716, 1.402, 15.464], [8.597, 7.73, 20.272], [0.378, 10.096, 15.0], [8.149, 2.784, 12.678], [6.447, 9.438, 12.112], [9.249, 1.574, 11.299], [6.999, 3.225, 14.961], [0.119, 3.658, 12.14], [7.48, 7.119, 11.571], [2.825, 3.706, 11.767], [3.383, 1.753, 16.514], [3.75, 10.49, 12.181], [8.82, 6.572, 16.445], [1.11, 7.49, 14.73], [9.088, 0.311, 16.692]]}, "structure_after_r2SCAN": {"cell_angstrom": [10.5, 10.5, 29.0], "elements": "O O O O Si O O Si Si Si O O Si O O O O Si Si O O O O O Si Si O Si O O O O O Si Si Si O Si Si Si Si O O O O O O Si O O O O O O O O O O Si Si Si O O Si O O Si O O O Si O O O O O Hf O O Hf O O O O Hf O O O O O O O Hf O Hf O Hf O O Hf O O Hf Hf Hf Hf O Hf Hf O O Hf O O Hf O O O O O O Hf Hf O Hf O O O O O Hf Hf Hf O O Hf O Hf O O Hf O O O O Ge Ge Th O Ge O Ge O O O O Th O O O O O O Ge O Ge O O", "tags": "101101000001100010010001011001010111111110001101100101011110111010010001211112222122122111112211122211121112211212122121211121121212222212211222111111111111111111111111", "positions_angstrom": [[2.65, 6.904, 9.891], [8.428, 9.501, 7.277], [1.243, 2.529, 9.479], [1.744, 4.952, 13.562], [6.46, 1.243, 5.8], [7.276, 5.099, 13.335], [7.334, 5.438, 5.518], [0.918, 10.482, 6.315], [5.293, 10.36, 8.045], [8.407, 6.592, 5.976], [3.147, 2.494, 5.884], [10.088, 5.205, 15.458], [6.567, 8.188, 10.91], [2.041, 4.934, 5.854], [6.105, 4.55, 7.767], [6.341, 0.931, 7.393], [5.133, 0.136, 9.641], [0.314, 2.493, 8.127], [7.405, 8.448, 7.972], [1.94, 9.952, 9.973], [0.814, 1.424, 7.037], [8.409, 8.034, 5.145], [5.873, 8.886, 7.584], [4.753, 5.269, 9.918], [0.693, 5.272, 6.721], [3.461, 5.693, 16.625], [6.055, 1.671, 11.88], [3.574, 0.929, 5.929], [9.287, 2.164, 8.52], [5.231, 2.749, 9.576], [3.861, 0.274, 7.404], [3.175, 9.164, 14.746], [2.281, 0.068, 5.417], [0.645, 9.429, 9.122], [3.159, 4.722, 12.779], [1.076, 5.669, 14.831], [2.212, 7.972, 17.545], [1.133, 6.606, 9.473], [8.979, 1.121, 9.736], [8.088, 6.408, 12.785], [2.239, 10.231, 11.545], [7.872, 6.982, 7.468], [10.147, 10.115, 5.366], [5.003, 0.852, 5.131], [4.744, 9.203, 17.514], [0.267, 7.946, 9.642], [0.218, 3.897, 7.386], [5.904, 1.445, 10.25], [1.568, 1.152, 11.963], [9.927, 5.966, 5.95], [1.153, 6.205, 7.949], [5.038, 7.778, 10.539], [7.592, 0.254, 5.14], [2.536, -0.105, 17.002], [3.555, 4.084, 7.894], [7.388, 1.118, 9.757], [3.638, 6.138, 12.132], [1.476, 9.033, 12.38], [9.881, 4.816, 11.322], [6.264, 4.364, 6.136], [4.035, 6.527, 10.61], [9.843, 10.306, 9.421], [0.436, 5.382, 10.262], [4.898, 4.13, 8.808], [8.473, 4.139, 10.972], [6.743, 2.852, 5.686], [3.355, 4.049, 6.269], [9.618, 5.942, 12.456], [0.94, 9.397, 7.519], [4.732, 4.597, 5.58], [8.635, 9.6, 5.668], [7.419, 8.584, 9.583], [4.482, 9.129, 21.851], [3.243, 5.604, 18.215], [6.683, 9.415, 15.494], [8.297, 2.863, 17.732], [10.129, 3.683, 17.395], [7.251, 0.382, 23.611], [1.953, 9.127, 21.645], [0.711, 2.129, 23.233], [7.251, 7.385, 23.623], [8.286, 7.622, 13.825], [7.251, 3.878, 23.617], [4.808, 3.883, 23.66], [4.652, 4.035, 18.589], [4.808, 7.377, 23.662], [4.487, 2.131, 21.846], [9.817, 2.339, 15.831], [8.557, 0.316, 19.952], [9.274, 7.912, 16.346], [3.222, 3.855, 20.041], [4.634, 4.519, 16.487], [5.956, 2.13, 23.24], [9.73, 9.128, 21.854], [7.925, 1.643, 16.081], [8.009, 0.675, 14.093], [7.508, 2.024, 19.453], [4.809, 0.382, 23.662], [7.202, 5.638, 21.662], [5.955, 9.129, 23.243], [7.472, 8.711, 18.207], [3.116, 7.461, 20.053], [2.039, 2.266, 19.459], [0.706, 5.63, 23.236], [8.702, 9.25, 14.885], [2.038, 9.059, 19.288], [5.709, 2.61, 19.361], [3.368, 7.379, 22.131], [5.951, 5.63, 23.243], [8.431, 3.799, 20.051], [2.744, 0.434, 19.894], [8.615, 7.381, 22.144], [3.372, 2.425, 17.85], [7.201, 9.131, 21.658], [7.746, 5.604, 19.532], [4.485, 5.631, 21.843], [10.063, 3.883, 23.664], [0.842, 4.287, 18.923], [2.004, 7.382, 23.609], [0.51, 1.957, 18.165], [9.731, 5.633, 21.85], [1.747, 6.009, 19.602], [0.49, 0.593, 16.594], [6.002, 5.45, 18.834], [3.371, 3.88, 22.128], [4.362, 4.298, 13.749], [1.801, 1.872, 15.592], [1.958, 2.132, 21.645], [6.725, 0.84, 17.605], [2.005, 3.876, 23.602], [9.164, 9.028, 19.184], [3.373, 0.38, 22.128], [8.619, 3.882, 22.143], [10.064, 0.381, 23.662], [9.734, 2.133, 21.85], [0.71, 9.127, 23.235], [4.058, 7.0, 15.911], [8.621, 0.381, 22.14], [2.004, 0.377, 23.599], [0.538, 7.596, 19.576], [5.992, 4.648, 14.852], [1.955, 5.636, 21.649], [10.062, 7.378, 23.667], [7.206, 2.135, 21.656], [2.008, 5.219, 16.078], [1.431, 2.692, 11.214], [1.558, 8.827, 14.089], [5.375, -0.017, 13.523], [9.048, 5.483, 17.847], [3.42, 8.634, 16.494], [7.168, 5.866, 15.925], [6.397, 9.629, 17.241], [0.33, 9.867, 18.395], [4.672, 1.157, 15.374], [8.523, 7.329, 20.075], [0.297, 9.815, 14.817], [8.15, 2.612, 12.618], [6.532, 9.292, 12.083], [9.34, 1.443, 11.275], [6.93, 2.953, 14.862], [0.137, 3.543, 12.063], [7.314, 6.872, 11.466], [2.855, 3.636, 11.593], [3.282, 1.429, 16.358], [3.746, 10.282, 12.088], [8.792, 6.282, 16.268], [1.052, 7.245, 14.57], [9.009, -0.016, 16.535]]}, "run_times": ["melt and quench of 2 cells with the learned potential PET-MAD, 64 runs (168 atoms): 2,076 to 5,942 s each on 4 vCPUs (AMD EPYC, Intel Xeon).", "r²SCAN relaxation, 127 runs (168 atoms): 163 to 1,431 s each on 16 vCPUs (AMD EPYC, Intel Xeon).", "HSE06 single point, 4 runs (168 atoms): 518 to 877 s each on 16 vCPUs (AMD EPYC, Intel Xeon)."]}